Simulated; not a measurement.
{"formula": "CdBeSe2", "space_group": "Pna2_1", "property": "point defect", "of": {"defect": "interstitial Be"}, "method": {"name": "HSE06 supercell at one k-point, with the atoms held where r²SCAN left them after a search in PBEsol, and corrected for its size", "program": "VASP 6.6.1, with our DFT code for the band gap and the permittivities, and pydefect 0.10.1 for the correction"}, "notes": ["Charges from +2 to −4 were calculated, in a supercell of 64 atoms whose images lie 12.4 Å apart. There, at one mean-value k-point, away from Γ, VASP relaxed 16 defect structures with PBEsol, and then, with r²SCAN, the best at each charge that the defect held. A relaxation stops, often at its first step in the second functional, once it is predicted to gain under 4 meV more in the first or 8 meV in the second, and that gain is counted. One that runs out of steps may have up to 50 meV left. The size correction (after Kumagai and Oba) uses a static permittivity of 9.0 to 9.7 by axis.", "Each charge's spin was chosen at a k-point that splits degenerate levels, and in PBEsol unless another came close there, so a higher one may be the true one. Only its likeliest places were calculated, so a lower one may have been missed. Only the nearest neighbours are listed, so longer bonds may be left out.", "The remaining notes are on the crystal's structure and ground state.", "The gap in r²SCAN is typically 20 to 30% too narrow, by our tests."], "caution": "Some of these results are doubtful; see the notes after them.", "values": {"host_band_gap_eV": 2.81, "stable_charges": [2, 1, 0, -1], "transition_levels": [{"charges": "+2/+1", "above_valence_band_eV": 1.87, "below_conduction_band_eV": 0.95}, {"charges": "+1/0", "above_valence_band_eV": 2.58, "below_conduction_band_eV": 0.23}, {"charges": "0/-1", "above_valence_band_eV": 2.64, "below_conduction_band_eV": 0.18}]}, "structure": {"cell": {"a": 6.785, "b": 8.032, "c": 6.525}, "sites": [["Cd", "4a", 0.0887, 0.1227, 0], ["Be", "4a", 0.0719, 0.6258, 0.0014], ["Se", "4a", 0.0534, 0.5982, 0.6575], ["Se", "4a", 0.109, 0.1518, 0.5961]], "relaxed_in": "r²SCAN", "starting_structure": "a calculated one from the Alexandria database"}, "ground_state": {"method": "r²SCAN", "program": "our DFT code", "energy_above_hull_meV_per_atom": 26, "magnetic_order": "none"}, "notes_on_the_results": {"notes": ["VASP then ran HSE06 on five of the defect's structures and on the perfect cell, with the atoms held. Those are the states that were stable in r²SCAN or might become so, and the hybrid hasn't tested any other charge. The valence-band top is the perfect cell's highest level, moved by r²SCAN's step from its k-point to the true top, and the gap of 2.8 eV is HSE06's by our DFT code.", "As the Fermi level rises through the gap, the defect's charge goes from +2 to +1, then 0, then −1. (+2/+1) lies 1.87 eV above the valence-band top and 0.95 eV below the conduction-band bottom. (+1/0) lies 2.58 eV above the valence-band top and 0.23 eV below the conduction-band bottom. (0/−1) lies 2.64 eV above the valence-band top and 0.18 eV below the conduction-band bottom.", "Counting from the valence-band top, the study from r²SCAN's energies, in the same gap, has (+2/+1) at 1.81 eV; (+1/−1) at 2.55 eV.", "At a charge of +2, it has 3 Se at 2.15 Å and 2 Be at 2.49 to 2.60 Å. At a charge of +1, with one unpaired electron and 67% of the atoms' spin on one Cd, one Be and one Se, it has 3 Se at 2.22 Å, 1 Cd at 2.39 Å and 1 Be at 2.65 Å. At a charge of 0, it has 3 Se at 2.25 to 2.32 Å, 2 Be at 2.40 to 2.52 Å and 1 Cd at 2.43 Å, and one Cd atom has moved 0.8 Å towards it. At a charge of −1, with one unpaired electron and 60% of the atoms' spin on one Be and two Cd, it has 2 Se at 2.11 to 2.28 Å, 2 Cd at 2.33 to 2.39 Å and 1 Be at 2.41 Å, and one Se atom has moved 1.1 Å away from it.", "At a charge of −1 the defect has more electrons than its kind usually holds. The extra electrons may be trapped on the host's atoms beside it, and no run shows whether they would be lower if trapped far away.", "The charge 0 is stable by only 0.03 eV, which is within this method's error, so it may not be stable at all. HSE06 often makes so wide a gap too narrow, by a few tenths of an eV or, in the widest, by over 2 eV, so levels may lie further from one edge or both than is given, and one just inside the true gap may be missed."], "on_the_method": {"known_error": "This sort of defect wasn't checked systematically, but donors' levels deeper than 0.1 eV were 0.3 eV from measured ones on average, and anion vacancies' 0.5 eV."}}, "run_times": {"this_property": ["Our DFT code, r²SCAN single point (16 atoms, 36 k-points): 16 s on 4 vCPUs (AMD EPYC).", "Our DFT code, HSE06 single point (16 atoms, 36 k-points): 1.8 min on 16 vCPUs (AMD EPYC).", "Our DFT code, r²SCAN single point with band energies (16 atoms, 54 k-points, bands at 4 k-points): 22 s on 4 vCPUs (AMD EPYC).", "Our DFT code, r²SCAN DFPT Γ-point phonons, permittivity and Born charges with their ground state (16 atoms, 48 k-points, further k-points of its own for the field's response): 2.9 min on 16 vCPUs (AMD EPYC).", "pydefect, finite-size charge corrections, 24 runs: 2 to 3 s each on 4 vCPUs (AMD EPYC), summing to 55 s.", "Its runs, timed or not, include those on the perfect crystal, and the semilocal search for the defect's structures."]}}